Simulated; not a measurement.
{"formula": "Ti4Mo3Pd", "space_group": "Pmmm", "property": "relaxed structure and formation energy", "method": {"name": "r²SCAN", "program": "dft", "known_error": "On alloys and other crystals with few anions or none in our tests, it missed measured formation enthalpies by 0.05 eV per atom and volumes by 1.5% on average. Its competing phases and elements may have used any of our builds. Put on one zero, their energies agreed within 0.13 meV per atom in nine of ten, but about one magnetic run in fifty ended in another state."}, "notes": ["A learned potential took the relaxation's first steps, and DFT finished it. No distortion of lower symmetry was looked for, except any that an order of spins or orbitals brings, so the crystal may be unstable against one.", "The hull is built from a list of measured and predicted phases of these elements, in the same method. Most of those were relaxed by a learned potential and then loosely by DFT, which in a few left the potential's cell as it was.", "In our tests the cohesive energies of 22 transition metals missed by 0.4 eV per atom on average, and a compound carries its elements' errors in proportion.", "The states at the Fermi level are averaged over about 0.1 eV.", "A label such as Ti1 counts that element's sites, in the structure's order.", "The formation energy is relative to ω-Ti (lower in r²SCAN than its usual form), bcc Mo and fcc Pd (ferromagnetic in r²SCAN, unlike the real metal; the moments lower that metal by about 10 meV per Pd atom).", "Our list of phases has no other structure of this formula, so none was compared."], "values": {"formation_energy_eV_per_atom": -0.221, "energy_above_hull_meV_per_atom": 53, "cohesive_energy_eV_per_atom": 5.19, "band_gap_eV": 0.0, "states_at_fermi_level_per_eV_per_atom": 1.05, "unenhanced_sommerfeld_coefficient_mJ_per_K2_per_mol_of_atoms": 2.48, "density_g_per_cm3": 7.79, "volume_Å3_per_atom": 15.6, "magnetic_order": "none", "dimensions_of_bonding": 3, "is_polar": false, "nearest_neighbours_Å": {"Ti–Mo": 2.66, "Ti–Pd": 2.73}, "neighbours": {"Ti1": "8 Mo (4 at 2.71 and 4 at 2.76 Å) and 6 Ti (4 at 3.12 and 2 at 3.16 Å)", "Ti2": "4 Mo at 2.67 Å, 4 Pd at 2.76 Å and 6 Ti (2 at 3.16 and 4 at 3.18 Å)", "Ti3": "6 Mo (2 at 2.66 and 4 at 2.76 Å), 2 Pd at 2.73 Å and 6 Ti (2 at 3.12, 2 at 3.16 and 2 at 3.18 Å)", "Mo1": "8 Ti (4 at 2.66 and 4 at 2.76 Å) and 6 Mo at 3.16 Å", "Mo2": "8 Ti (2 at 2.67, 2 at 2.71 and 4 at 2.76 Å), 2 Pd at 3.13 Å and 4 Mo at 3.16 Å", "Pd": "8 Ti (4 at 2.73 and 4 at 2.76 Å), 4 Mo at 3.13 Å and 2 Pd at 3.16 Å"}, "lowest_mixture_of_other_formulas": [{"formula": "Ti2MoPd", "space_group": "P4/mmm", "share_of_atoms": 0.5, "formation_energy_eV_per_atom": -0.43, "structure_is_from": "OQMD"}, {"formula": "Ti3Mo2", "space_group": "R-3m", "share_of_atoms": 0.312, "formation_energy_eV_per_atom": -0.101, "structure_is_by_analogy": true}, {"formula": "TiMo2", "space_group": "I4/mmm", "share_of_atoms": 0.188, "formation_energy_eV_per_atom": -0.147, "structure_is_from": "OQMD"}], "energy_above_that_mixture_meV_per_atom": 53}, "structure": {"cell": {"a": 3.156, "b": 4.533, "c": 8.725}, "sites": [["Ti", "1a", 0, 0, 0], ["Ti", "1c", 0, 0, 0.5], ["Ti", "2r", 0, 0.5, 0.2451], ["Mo", "1f", 0.5, 0.5, 0], ["Mo", "2s", 0.5, 0, 0.2528], ["Pd", "1h", 0.5, 0.5, 0.5]], "relaxed_in": "r²SCAN", "before_relaxation": {"source": "a calculated one from the Alexandria database", "space_group": "Pmmm", "cell": {"a": 3.17, "b": 4.539, "c": 8.773}, "sites": [["Ti", "1a", 0, 0, 0], ["Ti", "1c", 0, 0, 0.5], ["Ti", "2r", 0, 0.5, 0.2451], ["Mo", "1f", 0.5, 0.5, 0], ["Mo", "2s", 0.5, 0, 0.2525], ["Pd", "1h", 0.5, 0.5, 0.5]]}}, "notes_on_the_results": {"notes": ["No lower state came from starting with parallel or opposed spins."]}, "run_times": {"relaxation_and_ground_state": ["The learned potential PET-MAD, first guess at the structure, which DFT may not use (8 atoms): 10 s on 4 vCPUs (AMD EPYC).", "r²SCAN single point, 19 runs (8 atoms): from 10 s (240 k-points, light settings) to 28 s (252 k-points, spin-polarised, light settings) on 4 vCPUs (AMD EPYC), summing to 5.1 min.", "r²SCAN single point, 4 runs (16 atoms, spin-polarised, light settings): from 13 s (120 k-points) to 21 s (128 k-points) on 16 vCPUs (AMD EPYC), summing to 62 s.", "r²SCAN relaxation, 2 runs (8 atoms): 12 s (288 k-points, 5 steps) and 15 s (704 k-points, 4 steps) on 16 vCPUs (AMD EPYC).", "r²SCAN single point with band energies (8 atoms, 378 k-points, bands at 318 k-points): 10 s on 16 vCPUs (AMD EPYC).", "Together these used 48 vCPU-minutes."]}}